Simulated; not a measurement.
{"formula": "Mn2CrSe3S", "space_group": "Cm", "property": "magnetic moments under pressure", "method": {"name": "r²SCAN, from cells of slightly less and more volume with the shape and atoms relaxed, at 0 K", "program": "dft", "known_error": "In our tests of r²SCAN on three strongly magnetic metals, the net moment's fall with pressure was within 12% of the measured one in two of them, but three times too small in YFe₂, and in 29 crystals whose d ln m/d ln V was 1 or more, another meta-GGA found no magnetic order in half, and typically differed by a factor of two in the rest."}, "notes": ["r²SCAN can give V, Cr or Mn moments that are too large, or that the real metal lacks, and may then make it far too soft. In one test, on ten metals in which a third or more of the atoms were of those elements and had at least 1 μB, three bulk moduli were 24 to 43% below the measured ones, and the rest within 18%.", "The remaining notes are on the crystal's structure and ground state.", "Without a U, r²SCAN can turn an insulating sulfide or selenide with moments into a metal, as r²SCAN did GaV₄S₈ in our tests, though most such metals had no gap in HSE06 either.", "r²SCAN can give a metal moments that are too large, or that the real one lacks, and can choose the wrong order."], "caution": "The crystal's structure or ground state is in some doubt; see the notes after the results.", "values": {"log_moment_slope_with_log_volume": 0.34, "hydrostatic_bulk_modulus_GPa": 57.1}, "structure": {"cell": {"a": 13.532, "b": 3.656, "c": 6.338, "beta": 117.81}, "sites": [["Mn", "2a", 0, 0, 0], ["Mn", "2a", 0.2638, 0, 0.2138], ["Cr", "2a", 0.5205, 0, 0.4701], ["Se", "2a", 0.1412, 0, 0.445], ["Se", "2a", 0.6255, 0, 0.9292], ["Se", "2a", 0.8985, 0, 0.5287], ["S", "2a", 0.3958, 0, 0.0519]], "relaxed_in": "r²SCAN", "starting_structure": "a calculated one, made by putting other elements into a structure from the Materials Project or the Crystallography Open Database and relaxing it with the learned potential PET-OMat"}, "ground_state": {"method": "r²SCAN", "program": "dft", "energy_above_hull_meV_per_atom": 41, "magnetic_order": "antiferromagnetic"}, "notes_on_the_results": {"notes": ["With 2% less and more volume (steps of 0.02 in ln V), and the shape and atoms relaxed, in the same magnetic order, the pressure changes by +1.20 and −1.09 GPa, which is a bulk modulus of 57.1 GPa. Each 1% of volume changes a by 0.36%, b by 0.30% and c by 0.26%, and the angles too.", "The integral of the spin density's size, which is 1.75 μB per atom, changes by −0.69% when squeezed and by +0.66% when stretched, so d ln m/d ln V is 0.34.", "The remaining notes are on the crystal's structure and ground state.", "In its magnetic order, a distortion strains the crystal by up to 1.4% and shifts atoms by up to 0.05 Å, which is averaged out in the structure that is given."]}, "run_times": {"this_property": ["r²SCAN relaxation in a fixed cell, 11 runs (14 atoms, 7×7×7 k-mesh, spin-polarised): from 95 s (3 steps) to 2.8 min (4 steps) on 16 vCPUs (AMD EPYC), summing to 24 min."]}}